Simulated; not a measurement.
{"material": "amorphous Hf₅₀Al₂₉La₂₁ oxynitride with 11% N", "family": "amorphous high-κ oxides", "design": {"base": "Hf", "second": "La", "second_percent": 21, "third": "Al", "third_percent": 29, "fourth": null, "fourth_percent": 0, "nitrogen": 11}, "nominal_atomic_percent": {"Al": 10.91, "Hf": 18.81, "La": 7.9, "N": 6.86, "O": 55.53}, "method": "One cell of this glass, which learned potentials quenched from the melt and DFT then relaxed. One cell's values scatter about the glass's. Springs kept the hot anions from pairing. So fast a quench leaves more disorder than a real glass has, and the composition may really crystallise or unmix. VASP then calculated the cells in r²SCAN+rVV10 at one k-point, without spin. A cell counts as relaxed if no force is over 0.15 eV/Å. A learned potential proposes how the ions follow a strain or a field, and directions in which it slides are pinned. That can leave one cell's modulus a fifth too high. The moduli are Voigt's averages, an upper bound. Neighbours are counted within 1.32 times the cation's usual distance to its three nearest anions, and their means are over the cations. The mean bond length averages each kind of bond's median. The formation energy is from the elements' crystals and molecules, whose runs had their own cutoff and k-meshes, with no correction. The electrons' responses are plain r²SCAN's. The spectrum is of independent electrons on a finer mesh, with the empty bands raised by HSE06's shift. Tauc's line is fitted where α is 30,000 to 200,000 per cm, and no gap is given where it ends well below the cells' lowest transitions. The index is at 633 nm, from ε∞ in a finite field, with that spectrum's dispersion.", "check_against_measurements": {"summary": "Against measurements on dense films and bulk glasses of oxides and oxynitrides, this method's mean error, and its root-mean-square error in a change, were: density 1% low and 5% (45 cases); Young's modulus 18% low and 21% (29 cases); index 1% high and 3% (34 cases); dielectric constant κ 3% low and 37% (76 cases); Tauc gap 13% low and 23% (31 cases, and 1 with no value). Over amorphous materials of all sorts, they were 1% high and 2% for 50 bond lengths, and 1% high and 13% for 53 coordination numbers. No formation energy or thermal conductivity was compared.", "properties": {"density": {"bar": "met", "least_change_taken_as_resolved": "12%"}, "Young's modulus": {"bar": "missed, with an error in a change of 21% (23% among films), against a bar of 11% and 64% for predicting no change", "least_change_taken_as_resolved": "26%"}, "refractive index": {"bar": "missed, with an error in a change of 4.1% among films, against a bar of 3.5% and 19% for predicting no change", "least_change_taken_as_resolved": "7%"}, "dielectric constant κ": {"bar": "missed, with an error in a change of 37% (45% among films), against a bar of 15% and 90% for predicting no change", "least_change_taken_as_resolved": "57%"}, "Tauc gap": {"bar": "missed, with an error in a change of 23%, against a bar of 9% and 39% for predicting no change", "least_change_taken_as_resolved": "26%"}, "mean bond length": {"bar": "missed, with an error in a change of 2.7% among films, against a bar of 2% and 22% for predicting no change", "least_change_taken_as_resolved": "4%"}, "mean coordination number": {"bar": "missed, with an error in a change of 13% (15% among films), against a bar of 10% and 69% for predicting no change", "least_change_taken_as_resolved": "17%"}}}, "atoms_in_the_cell": {"Al": 11, "Hf": 19, "La": 8, "N": 7, "O": 56}, "density_g_per_cm3": 7.108, "youngs_modulus_gpa": 125.712, "mean_coordination": 5.711, "mean_bond_length_angstrom": 2.142, "formation_energy_ev_per_atom": -3.36, "bulk_modulus_gpa": 114.18, "shear_modulus_gpa": 47.745, "failures": [], "structure_from_the_learned_potential": {"cubic_cell_side_angstrom": 11.084, "positions_angstrom": {"Al": [[5.131, 4.703, 4.691], [8.597, 2.591, 8.614], [6.939, 0.728, 10.239], [9.915, 8.689, 8.104], [0.357, 9.316, 2.405], [5.527, 1.669, 1.199], [2.548, 2.187, 8.578], [8.242, 10.145, 3.09], [0.075, 2.538, 10.903], [2.406, 0.61, 1.428], [8.44, 3.197, 0.603]], "Hf": [[9.979, 10.21, 5.726], [5.747, 7.833, 3.187], [5.558, 5.192, 0.936], [4.073, 10.491, 9.364], [0.213, 2.46, 6.127], [4.53, 2.092, 6.069], [7.118, 10.935, 7.123], [10.578, 3.988, 3.427], [7.82, 7.798, 5.841], [7.449, 1.855, 4.503], [7.796, 5.271, 3.057], [0.96, 10.725, 9.965], [2.964, 4.88, 6.812], [9.423, 9.776, 0.02], [2.327, 4.939, 10.178], [10.598, 1.028, 2.306], [4.92, 7.739, 6.913], [5.992, 5.078, 8.129], [4.952, 10.989, 3.658]], "La": [[9.871, 5.239, 7.594], [2.267, 10.43, 6.136], [6.623, 7.981, 10.051], [2.949, 3.621, 2.477], [1.715, 7.602, 8.197], [10.694, 6.558, 0.534], [3.095, 8.015, 0.915], [0.332, 6.96, 4.518]], "N": [[5.964, 0.616, 5.518], [7.611, 4.726, 1.139], [2.196, 10.029, 8.599], [5.568, 5.517, 3.138], [8.51, 9.339, 7.136], [7.471, 1.175, 8.584], [6.807, 6.901, 7.553]], "O": [[4.66, 3.643, 7.442], [9.954, 2.911, 1.636], [1.06, 1.66, 9.507], [0.643, 4.285, 10.958], [7.753, 4.114, 8.196], [0.126, 2.086, 3.993], [0.151, 9.43, 4.25], [4.367, 8.692, 10.155], [7.264, 1.879, 0.474], [8.84, 7.907, 0.049], [3.431, 5.473, 0.814], [0.387, 9.25, 0.38], [3.213, 3.26, 9.742], [4.923, 3.303, 1.179], [9.699, 9.893, 2.084], [0.977, 7.679, 2.307], [1.686, 6.923, 10.493], [3.749, 1.037, 7.819], [10.004, 2.793, 7.547], [1.834, 6.231, 5.975], [7.538, 10.217, 10.658], [8.774, 0.765, 3.229], [1.194, 4.864, 3.032], [0.077, 8.888, 6.831], [8.617, 0.802, 5.874], [8.482, 3.61, 3.97], [9.434, 6.668, 5.883], [4.795, 5.854, 5.962], [0.278, 0.498, 6.3], [3.976, 0.944, 2.087], [8.563, 9.355, 4.575], [2.693, 10.738, 0.014], [3.602, 3.759, 4.903], [6.117, 3.302, 5.203], [5.55, 9.712, 7.999], [1.206, 10.869, 2.412], [7.585, 7.158, 3.785], [3.165, 8.457, 6.445], [3.872, 6.245, 8.201], [5.577, 7.377, 1.188], [5.883, 5.612, 10.033], [9.783, 5.776, 2.801], [10.838, 4.321, 5.413], [10.333, 7.153, 8.826], [6.583, 9.751, 2.771], [9.419, 2.999, 10.185], [10.246, 9.984, 9.26], [1.39, 2.063, 1.269], [1.481, 5.09, 8.305], [3.47, 0.862, 4.776], [5.853, 8.392, 5.264], [4.113, 9.142, 3.164], [2.034, 2.83, 6.94], [10.455, 0.728, 0.259], [6.208, 1.388, 2.919], [5.218, 0.662, 10.681]]}}, "structure_relaxed_by_dft": {"cubic_cell_side_angstrom": 11.062, "positions_angstrom": {"Al": [[5.137, 4.697, 4.705], [8.572, 2.591, 8.594], [6.916, 0.731, 10.217], [9.895, 8.65, 8.084], [0.36, 9.299, 2.38], [5.516, 1.664, 1.201], [2.55, 2.184, 8.566], [8.216, 10.125, 3.078], [0.067, 2.53, 10.883], [2.407, 0.613, 1.411], [8.421, 3.195, 0.61]], "Hf": [[9.96, 10.198, 5.717], [5.719, 7.814, 3.18], [5.539, 5.192, 0.925], [4.061, 10.474, 9.339], [0.215, 2.454, 6.12], [4.519, 2.077, 6.067], [7.108, 10.913, 7.101], [10.552, 3.972, 3.427], [7.8, 7.79, 5.81], [7.436, 1.851, 4.495], [7.783, 5.286, 3.059], [0.947, 10.711, 9.937], [2.963, 4.852, 6.804], [9.402, 9.762, 0.02], [2.323, 4.927, 10.168], [10.578, 1.016, 2.306], [4.92, 7.75, 6.939], [5.967, 5.077, 8.094], [4.941, 10.969, 3.644]], "La": [[9.834, 5.224, 7.568], [2.247, 10.406, 6.085], [6.62, 7.949, 10.044], [2.953, 3.608, 2.496], [1.721, 7.576, 8.174], [10.669, 6.532, 0.546], [3.088, 8.015, 0.896], [0.364, 6.946, 4.509]], "N": [[5.946, 0.599, 5.493], [7.612, 4.742, 1.144], [2.18, 10.021, 8.563], [5.566, 5.53, 3.151], [8.495, 9.315, 7.129], [7.431, 1.182, 8.556], [6.807, 6.917, 7.575]], "O": [[4.636, 3.624, 7.437], [9.934, 2.895, 1.636], [1.063, 1.668, 9.49], [0.627, 4.279, 10.939], [7.729, 4.109, 8.164], [0.124, 2.069, 3.995], [0.148, 9.432, 4.231], [4.331, 8.64, 10.06], [7.243, 1.877, 0.475], [8.817, 7.885, 0.051], [3.417, 5.461, 0.831], [0.387, 9.228, 0.391], [3.223, 3.254, 9.732], [4.925, 3.304, 1.188], [9.679, 9.87, 2.082], [0.985, 7.663, 2.302], [1.686, 6.902, 10.47], [3.751, 1.025, 7.808], [9.984, 2.78, 7.537], [1.867, 6.228, 5.958], [7.519, 10.197, 10.624], [8.754, 0.764, 3.222], [1.194, 4.85, 3.029], [0.073, 8.84, 6.797], [8.603, 0.812, 5.871], [8.462, 3.612, 3.965], [9.394, 6.637, 5.836], [4.846, 5.819, 6.012], [0.278, 0.491, 6.319], [3.972, 0.945, 2.071], [8.514, 9.37, 4.582], [2.694, 10.714, 11.059], [3.596, 3.77, 4.899], [6.109, 3.287, 5.206], [5.545, 9.698, 7.964], [1.219, 10.843, 2.393], [7.586, 7.2, 3.73], [3.168, 8.446, 6.431], [3.859, 6.234, 8.193], [5.543, 7.366, 1.175], [5.858, 5.578, 10.007], [9.776, 5.774, 2.818], [10.832, 4.315, 5.412], [10.311, 7.117, 8.811], [6.554, 9.74, 2.769], [9.396, 2.991, 10.166], [10.233, 9.938, 9.236], [1.376, 2.057, 1.262], [1.477, 5.063, 8.287], [3.457, 0.885, 4.75], [5.826, 8.35, 5.26], [4.076, 9.113, 3.162], [2.044, 2.81, 6.923], [10.424, 0.72, 0.247], [6.202, 1.388, 2.91], [5.2, 0.649, 10.67]]}}, "run_times": ["melt and quench on the learned potential PET-MAD-S 1.6 (with VASP's single points, to correct its pressure), 6 runs (101 atoms): 3,964 to 4,861 s each on 4 vCPUs (AMD EPYC, Intel Xeon).", "r²SCAN+rVV10 relaxation in VASP, 6 runs (101 atoms): 331 to 959 s each on 16 vCPUs (AMD EPYC, Intel Xeon).", "r²SCAN response to a field in VASP, 4 runs (101 atoms): 1,119 to 2,871 s each on 16 vCPUs (AMD EPYC, Intel Xeon).", "r²SCAN+rVV10 force constants in VASP, 4 runs (101 atoms): 539 to 1,610 s each on 16 vCPUs (AMD EPYC).", "r²SCAN+rVV10 elastic constants in VASP, 6 runs (101 atoms): 1,053 to 2,061 s each on 16 vCPUs (AMD EPYC, Intel Xeon).", "HSE06 levels in VASP, 4 runs (101 atoms): 282 to 445 s each on 16 vCPUs (AMD EPYC).", "r²SCAN optical spectrum in VASP, 4 runs (101 atoms): 368 to 1,267 s each on 16 vCPUs (AMD EPYC, Intel Xeon)."]}